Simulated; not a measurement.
{"material": "Ti₂Pd₃ on InAlAs₂(110)", "family": "metallic compounds on III–V and II–VI semiconductors", "design": {"semiconductor": "InAlAs2", "face": "(110)", "contact": "Ti2Pd3"}, "name": "Ti₂Pd₃ on InAlAs₂(110)", "semiconductor": "InAlAs2", "semiconductor_face": "(110)", "contact": "Ti2Pd3", "contact_structure": "relaxed from COD 1522188", "contact_space_group": "Cmcm", "spin": "none, so any magnetic order is left out", "terminating_element": null, "segregated_element": null, "method": "Periodic cells of alternating semiconductor and contact, each with two interfaces and its own orientation of the contact, which takes the strain. The learned potential PET-MAD chose each cell's endings and arrangement. Our DFT code then relaxed all but the semiconductor's middle in r²SCAN (PAW, 480 eV). A barrier joins r²SCAN's Fermi level to the bulk's HSE06 band edges through the electrostatic potential in that middle, with spin–orbit coupling in the valence edge. It and the interface energy are means of the cell's two interfaces. The interface energy is against the bulk semiconductor and the strained contact, whose strain energy is the learned potential's, at the chemical potentials given, which are in the middle of any range that is left free, and against the pure element for any added atoms. That with no reservoir has each cell at the potentials that favour it least, of those that the two crystals allow with the difference between the two mixed elements held as given. A relaxation has settled once its forces are under 0.12 eV/Å and the next step promises under 0.03 eV, or once they are under 0.35 eV/Å and two steps have gained under 0.03 eV.", "check_against_measurements": {"summary": "This method failed its comparison with measurements on such contacts. Against 47 published barriers of cleanly laid contacts on III–V crystals, nearly all pure metals and two on an antimony-covered face, it was 0.30 eV off (root mean square), and 0.19 eV too low on average. The difference between two contacts on one crystal was 0.22 eV off, which is worse than the 0.17 eV of predicting none, though the difference between two semiconductors under one metal did beat that. These compounds, the ordered alloys and interface energies are unchecked. So these values are this method's, and aren't known to be a real contact's.", "properties": {}}, "notes": ["arsenic's chemical potential is against its layers as r²SCAN relaxed them, which lie much further apart than in grey arsenic", "every interface is clean and at 0 K; the search lets the outer 3 to 4 Å of each crystal mix, which for a reactive metal can take up most or all of the contact, as that may be only 11 Å thick", "the search is short and can miss the lowest arrangement, and the barriers have no image lowering or band bending", "the k-mesh is shifted to leave out the zone's centre, so states at a band's very edge aren't sampled; a negative barrier means that the Fermi level lies in the band, and its size is rough", "VASP supplied the band edges' small steps from the k-mesh to the true extrema, and the spin–orbit shift", "the two mixed elements' chemical potentials differ as the energies of formation of InAs and AlAs do, or as nearly as the contact allows", "InAlAs₂ is an ordered crystal, which stands for the alloy with equal parts"], "electron_barrier_eV": 0.49, "hole_barrier_eV": 0.87, "hse06_band_gap_eV": 1.36, "interface_energy_J_per_m2": 0.6, "interface_energy_with_no_reservoir_J_per_m2": 0.79, "values_are": "means over the cells", "cells_without_a_result": 0, "barrier_standard_error_eV": 0.13, "barrier_standard_error_is": "from these cells' scatter", "chemical_potentials_against_the_elements_eV": {"In": -0.37, "Al": -0.85, "As": -0.37, "Ti": -0.79, "Pd": -0.52}, "cells": [{"contact_face": "(111)", "contact_strains_percent": [6.4, -4.3], "area_angstrom2": 98.1, "formula": "Al24As48In24Pd55Ti32", "electron_barrier_eV": 0.62, "hole_barrier_eV": 0.74, "interface_energy_J_per_m2": 0.51, "rough_electron_barriers_at_the_semiconductors_upper_and_lower_faces_from_the_field_in_its_middle_eV": [0.74, 0.5], "k_mesh": [4, 2, 1], "largest_force_eV_per_angstrom": 0.075, "relaxation_settled": true, "thickest_mixed_layer_angstrom": 0.0, "contact_atoms": 87, "contact_atoms_over_3.6_angstrom_from_the_semiconductors": 51, "structure_from_the_learned_potential": {"lattice_angstrom": [[4.156, 5.901, 0.0], [-12.467, 5.901, 0.0], [-0.849, 2.854, 38.165]], "species": ["Pd", "Pd", "Ti", "Ti", "Ti", "Ti", "Ti", "Ti", "Ti", "Ti", "Pd", "Pd", "Pd", "Pd", "Pd", "Pd", "Pd", "Pd", "Pd", "Pd", "Pd", "As", "Al", "Al", "As", "Al", "Al", "As", "As", "As", "As", "In", "As", "As", "In", "In", "In", "Al", "Al", "Al", "Al", "As", "As", "As", "As", "As", "As", "As", "As", "In", "In", "In", "In", "Al", "As", "Al", "As", "Al", "As", "Al", "As", "As", "As", "As", "As", "In", "In", "In", "In", "Al", "As", "Al", "As", "Al", "As", "Al", "As", "As", "As", "As", "As", "In", "In", "In", "In", "Al", "As", "Al", "As", "Al", "As", "Al", "As", "As", "As", "As", "As", "In", "In", "In", "In", "Al", "Al", "As", "As", "As", "Al", "Al", "As", "In", "As", "In", "In", "As", "In", "As", "As", "Pd", "Pd", "Pd", "Pd", "Pd", "Pd", "Pd", "Pd", "Ti", "Ti", "Ti", "Ti", "Ti", "Ti", "Ti", "Ti", "Pd", "Pd", "Pd", "Pd", "Pd", "Pd", "Pd", "Pd", "Pd", "Pd", "Pd", "Pd", "Ti", "Ti", "Ti", "Ti", "Ti", "Ti", "Ti", "Ti", "Pd", "Pd", "Pd", "Pd", "Pd", "Pd", "Pd", "Pd", "Pd", "Pd", "Pd", "Pd", "Ti", "Ti", "Ti", "Ti", "Ti", "Ti", "Ti", "Ti", "Pd", "Pd", "Pd", "Pd", "Pd", "Pd", "Pd", "Pd", "Pd", "Pd"], "cartesian_positions_angstrom": [[-7.106, 5.472, -15.33], [-0.875, 2.543, -15.244], [-9.132, 9.504, -14.862], [-2.968, 6.483, -14.763], [0.086, 4.961, -14.775], [-6.303, 7.898, -14.763], [-9.181, 4.896, -14.186], [-12.159, 6.334, -14.118], [-6.107, 3.328, -14.098], [-2.956, 1.925, -14.012], [1.304, 2.879, -13.555], [-5.049, 5.734, -13.466], [-2.092, 4.242, -13.297], [-8.615, 7.29, -13.15], [-4.471, 8.497, -13.108], [-7.152, 9.903, -13.061], [2.164, 5.485, -13.076], [-0.947, 6.726, -13.07], [-0.82, 1.949, -12.06], [-7.287, 4.852, -12.063], [-4.463, 3.366, -12.059], [-6.462, 7.296, -11.943], [-0.007, 4.496, -11.875], [-3.325, 5.649, -11.654], [-2.557, 8.052, -11.612], [-9.656, 5.294, -11.501], [-8.335, 11.435, -11.379], [-10.698, 7.554, -11.457], [1.075, 7.172, -11.364], [-3.944, 4.7, -9.367], [-8.456, 4.614, -9.374], [-6.221, 8.614, -9.488], [-0.042, 4.531, -9.355], [-8.264, 10.33, -9.213], [-2.024, 2.834, -9.368], [-6.159, 3.282, -9.295], [-10.424, 8.892, -9.203], [-0.028, 5.921, -7.286], [-8.36, 5.892, -7.255], [-8.322, 11.779, -7.232], [-4.095, 5.956, -7.244], [-2.048, 7.358, -7.355], [-6.239, 7.183, -7.293], [-2.084, 1.298, -7.265], [-10.419, 7.217, -7.23], [-8.311, 4.554, -5.194], [-4.156, 4.554, -5.194], [-8.311, 10.455, -5.194], [0.0, 4.554, -5.194], [-6.233, 8.852, -5.194], [-6.233, 2.951, -5.194], [2.078, 2.951, -5.194], [-2.078, 2.951, -5.194], [-8.311, 5.901, -3.117], [-6.233, 7.249, -3.117], [-4.156, 5.901, -3.117], [-2.078, 7.249, -3.117], [4.156, 5.901, -3.117], [-10.389, 7.249, -3.117], [0.0, 5.901, -3.117], [-2.078, 1.348, -3.117], [-8.311, 4.554, -1.039], [-4.156, 4.554, -1.039], [-8.311, 10.455, -1.039], [0.0, 4.554, -1.039], [-6.233, 8.852, -1.039], [-6.233, 2.951, -1.039], [2.078, 2.951, -1.039], [-2.078, 2.951, -1.039], [-8.311, 5.901, 1.039], [-6.233, 7.249, 1.039], [-4.156, 5.901, 1.039], [-2.078, 7.249, 1.039], [4.156, 5.901, 1.039], [-10.389, 7.249, 1.039], [0.0, 5.901, 1.039], [-2.078, 1.348, 1.039], [-8.311, 4.554, 3.117], [-4.156, 4.554, 3.117], [-8.311, 10.455, 3.117], [0.0, 4.554, 3.117], [-6.233, 8.852, 3.117], [-6.233, 2.951, 3.117], [2.078, 2.951, 3.117], [-2.078, 2.951, 3.117], [-8.311, 5.901, 5.194], [-6.233, 7.249, 5.194], [-4.156, 5.901, 5.194], [-2.078, 7.249, 5.194], [4.156, 5.901, 5.194], [-10.389, 7.249, 5.194], [0.0, 5.901, 5.194], [-2.078, 1.348, 5.194], [-4.182, 4.469, 7.201], [0.042, 4.518, 7.243], [-8.308, 10.557, 7.331], [-8.336, 4.584, 7.344], [-6.279, 8.932, 7.208], [-2.05, 2.975, 7.232], [-10.307, 8.83, 7.299], [-2.151, 8.828, 7.3], [-4.199, 5.794, 9.23], [0.019, 5.912, 9.25], [-6.25, 7.169, 9.169], [-2.075, 1.342, 9.271], [-2.138, 7.16, 9.361], [-8.44, 5.978, 9.428], [-8.286, 11.82, 9.57], [-10.38, 7.458, 9.516], [-9.105, 9.551, 11.204], [-4.399, 4.51, 11.36], [-5.858, 8.267, 11.441], [-2.503, 2.246, 11.64], [0.292, 5.135, 11.674], [-2.101, 8.342, 11.703], [-8.659, 5.214, 11.91], [-12.194, 6.551, 12.258], [1.173, 3.123, 12.967], [-7.982, 7.566, 13.01], [-1.616, 4.45, 13.05], [-6.861, 10.16, 13.079], [-5.033, 6.218, 13.055], [-0.428, 6.982, 13.258], [2.204, 5.734, 13.258], [-4.09, 8.89, 13.323], [-4.012, 3.673, 13.735], [-10.166, 6.614, 13.838], [-7.136, 5.216, 14.044], [-0.956, 2.154, 14.161], [-9.094, 9.444, 14.522], [-2.867, 6.5, 14.46], [-6.118, 8.008, 14.784], [0.182, 4.9, 14.84], [-1.864, 8.871, 15.005], [-8.095, 11.786, 15.11], [-5.181, 10.432, 15.376], [1.109, 7.397, 15.448], [1.302, 2.443, 15.746], [-4.949, 5.41, 15.764], [-2.28, 4.156, 15.819], [-8.457, 7.1, 15.879], [-4.061, 7.983, 16.342], [2.166, 5.0, 16.458], [-1.27, 6.586, 16.558], [-7.464, 9.527, 16.635], [-0.985, 1.6, 17.085], [-7.223, 4.566, 17.004], [-4.345, 3.08, 17.108], [-10.548, 6.028, 17.16], [-0.088, 4.404, 17.736], [-6.25, 7.339, 17.71], [-3.359, 5.842, 17.861], [-9.583, 8.776, 17.883], [0.938, 6.836, 18.271], [-5.21, 9.753, 18.259], [-8.549, 11.292, 18.542], [-2.367, 8.352, 18.511], [-2.182, 3.396, 18.837], [-8.353, 6.322, 18.826], [0.566, 2.06, 19.216], [-5.66, 4.992, 19.224], [-1.337, 5.947, 19.55], [-7.5, 8.871, 19.523], [1.582, 4.524, 19.726], [-4.645, 7.456, 19.773], [-10.644, 5.482, 20.151], [-4.484, 2.556, 20.162], [2.606, 6.946, 20.28], [-3.601, 9.875, 20.332], [-9.703, 8.26, 20.83], [-3.502, 5.325, 20.921], [-0.557, 3.82, 21.01], [-6.781, 6.749, 21.014], [-8.675, 10.687, 21.363], [-2.474, 7.733, 21.478], [-5.744, 9.262, 21.64], [0.48, 6.325, 21.613], [0.645, 1.337, 22.098], [-5.616, 4.287, 22.201], [-9.098, 5.896, 22.292], [-2.822, 2.989, 22.28], [1.543, 3.946, 22.654], [-4.775, 6.861, 22.762]]}, "structure_relaxed_in_r2scan": {"lattice_angstrom": [[4.156, 5.901, 0.0], [-12.467, 5.901, 0.0], [-0.855, 2.862, 38.146]], "species": ["Pd", "Pd", "Ti", "Ti", "Ti", "Ti", "Ti", "Ti", "Ti", "Ti", "Pd", "Pd", "Pd", "Pd", "Pd", "Pd", "Pd", "Pd", "Pd", "Pd", "Pd", "As", "Al", "Al", "As", "Al", "Al", "As", "As", "As", "As", "In", "As", "As", "In", "In", "In", "Al", "Al", "Al", "Al", "As", "As", "As", "As", "As", "As", "As", "As", "In", "In", "In", "In", "Al", "As", "Al", "As", "Al", "As", "Al", "As", "As", "As", "As", "As", "In", "In", "In", "In", "Al", "As", "Al", "As", "Al", "As", "Al", "As", "As", "As", "As", "As", "In", "In", "In", "In", "Al", "As", "Al", "As", "Al", "As", "Al", "As", "As", "As", "As", "As", "In", "In", "In", "In", "Al", "Al", "As", "As", "As", "Al", "Al", "As", "In", "As", "In", "In", "As", "In", "As", "As", "Pd", "Pd", "Pd", "Pd", "Pd", "Pd", "Pd", "Pd", "Ti", "Ti", "Ti", "Ti", "Ti", "Ti", "Ti", "Ti", "Pd", "Pd", "Pd", "Pd", "Pd", "Pd", "Pd", "Pd", "Pd", "Pd", "Pd", "Pd", "Ti", "Ti", "Ti", "Ti", "Ti", "Ti", "Ti", "Ti", "Pd", "Pd", "Pd", "Pd", "Pd", "Pd", "Pd", "Pd", "Pd", "Pd", "Pd", "Pd", "Ti", "Ti", "Ti", "Ti", "Ti", "Ti", "Ti", "Ti", "Pd", "Pd", "Pd", "Pd", "Pd", "Pd", "Pd", "Pd", "Pd", "Pd"], "cartesian_positions_angstrom": [[-7.093, 5.476, -15.431], [-0.854, 2.553, -15.259], [-9.147, 9.496, -14.841], [-2.979, 6.48, -14.769], [0.119, 4.977, -14.762], [-6.301, 7.902, -14.763], [-9.156, 4.932, -14.194], [-12.148, 6.343, -14.125], [-6.149, 3.36, -14.103], [-2.947, 1.923, -14.008], [1.311, 2.866, -13.542], [-5.075, 5.779, -13.486], [-2.038, 4.281, -13.325], [-8.639, 7.309, -13.152], [-4.434, 8.515, -13.156], [-7.121, 9.896, -13.087], [2.256, 5.447, -13.077], [-0.99, 6.778, -13.096], [-0.796, 1.931, -12.052], [-7.311, 4.872, -12.112], [-4.394, 3.401, -12.178], [-6.47, 7.391, -11.956], [0.034, 4.56, -11.899], [-3.312, 5.704, -11.692], [-2.539, 8.155, -11.612], [-9.649, 5.289, -11.505], [-8.3, 11.392, -11.38], [-10.71, 7.513, -11.412], [1.08, 7.18, -11.411], [-3.944, 4.722, -9.387], [-8.503, 4.586, -9.349], [-6.253, 8.585, -9.473], [-0.062, 4.513, -9.37], [-8.276, 10.324, -9.202], [-2.051, 2.818, -9.378], [-6.176, 3.306, -9.265], [-10.442, 8.895, -9.199], [-0.028, 5.904, -7.296], [-8.38, 5.882, -7.259], [-8.323, 11.782, -7.235], [-4.09, 5.952, -7.254], [-2.042, 7.359, -7.342], [-6.25, 7.168, -7.273], [-2.09, 1.295, -7.26], [-10.424, 7.225, -7.22], [-8.311, 4.554, -5.194], [-4.156, 4.554, -5.194], [-8.311, 10.455, -5.194], [0.0, 4.554, -5.194], [-6.233, 8.852, -5.194], [-6.233, 2.951, -5.194], [2.078, 2.951, -5.194], [-2.078, 2.951, -5.194], [-8.311, 5.901, -3.117], [-6.233, 7.249, -3.117], [-4.156, 5.901, -3.117], [-2.078, 7.249, -3.117], [4.156, 5.901, -3.117], [-10.389, 7.249, -3.117], [0.0, 5.901, -3.117], [-2.078, 1.348, -3.117], [-8.311, 4.554, -1.039], [-4.156, 4.554, -1.039], [-8.311, 10.455, -1.039], [0.0, 4.554, -1.039], [-6.233, 8.852, -1.039], [-6.233, 2.951, -1.039], [2.078, 2.951, -1.039], [-2.078, 2.951, -1.039], [-8.311, 5.901, 1.039], [-6.233, 7.249, 1.039], [-4.156, 5.901, 1.039], [-2.078, 7.249, 1.039], [4.156, 5.901, 1.039], [-10.389, 7.249, 1.039], [0.0, 5.901, 1.039], [-2.078, 1.348, 1.039], [-8.311, 4.554, 3.117], [-4.156, 4.554, 3.117], [-8.311, 10.455, 3.117], [0.0, 4.554, 3.117], [-6.233, 8.852, 3.117], [-6.233, 2.951, 3.117], [2.078, 2.951, 3.117], [-2.078, 2.951, 3.117], [-8.311, 5.901, 5.194], [-6.233, 7.249, 5.194], [-4.156, 5.901, 5.194], [-2.078, 7.249, 5.194], [4.156, 5.901, 5.194], [-10.389, 7.249, 5.194], [0.0, 5.901, 5.194], [-2.078, 1.348, 5.194], [-4.174, 4.464, 7.186], [0.051, 4.514, 7.242], [-8.313, 10.547, 7.316], [-8.325, 4.585, 7.342], [-6.274, 8.933, 7.212], [-2.042, 2.972, 7.238], [-10.307, 8.814, 7.314], [-2.141, 8.83, 7.288], [-4.177, 5.787, 9.225], [0.043, 5.91, 9.262], [-6.225, 7.17, 9.177], [-2.056, 1.341, 9.271], [-2.117, 7.147, 9.313], [-8.417, 5.977, 9.445], [-8.281, 11.795, 9.586], [-10.38, 7.43, 9.532], [-9.069, 9.549, 11.183], [-4.381, 4.469, 11.32], [-5.849, 8.207, 11.495], [-2.491, 2.256, 11.648], [0.276, 5.158, 11.692], [-2.12, 8.358, 11.647], [-8.602, 5.169, 11.907], [-12.186, 6.564, 12.321], [1.211, 3.158, 12.975], [-8.028, 7.556, 12.998], [-1.663, 4.487, 13.063], [-6.839, 10.088, 13.178], [-5.01, 6.132, 13.089], [-0.509, 7.014, 13.292], [2.169, 5.768, 13.288], [-4.041, 8.834, 13.372], [-4.013, 3.678, 13.77], [-10.185, 6.61, 13.87], [-7.155, 5.232, 14.086], [-0.958, 2.199, 14.158], [-9.11, 9.46, 14.499], [-2.889, 6.512, 14.492], [-6.108, 7.984, 14.752], [0.172, 4.922, 14.802], [-1.861, 8.87, 15.058], [-8.135, 11.801, 15.138], [-5.14, 10.415, 15.401], [1.114, 7.414, 15.452], [1.298, 2.425, 15.758], [-4.939, 5.393, 15.803], [-2.282, 4.158, 15.829], [-8.46, 7.106, 15.868], [-4.097, 7.969, 16.396], [2.111, 4.989, 16.481], [-1.257, 6.577, 16.568], [-7.462, 9.526, 16.595], [-1.015, 1.579, 17.078], [-7.229, 4.543, 17.022], [-4.31, 3.083, 17.106], [-10.529, 6.023, 17.134], [-0.125, 4.431, 17.737], [-6.288, 7.361, 17.702], [-3.348, 5.859, 17.869], [-9.569, 8.79, 17.846], [0.917, 6.852, 18.317], [-5.242, 9.77, 18.286], [-8.532, 11.312, 18.501], [-2.325, 8.37, 18.505], [-2.155, 3.368, 18.892], [-8.342, 6.304, 18.842], [0.546, 2.085, 19.163], [-5.662, 5.02, 19.156], [-1.37, 5.937, 19.564], [-7.539, 8.858, 19.527], [1.584, 4.526, 19.677], [-4.632, 7.461, 19.727], [-10.667, 5.475, 20.145], [-4.5, 2.565, 20.179], [2.644, 6.93, 20.263], [-3.571, 9.878, 20.304], [-9.755, 8.274, 20.818], [-3.536, 5.356, 20.95], [-0.547, 3.851, 20.991], [-6.752, 6.76, 20.986], [-8.686, 10.694, 21.354], [-2.493, 7.751, 21.494], [-5.713, 9.289, 21.587], [0.504, 6.361, 21.572], [0.641, 1.341, 22.111], [-5.623, 4.301, 22.199], [-9.102, 5.918, 22.243], [-2.796, 3.017, 22.25], [1.515, 3.956, 22.62], [-4.801, 6.867, 22.786]]}}, {"contact_face": "(001)", "contact_strains_percent": [2.6, -4.9], "area_angstrom2": 98.1, "formula": "Al24As52In28Pd56Ti36", "electron_barrier_eV": 0.37, "hole_barrier_eV": 0.99, "interface_energy_J_per_m2": 0.69, "k_mesh": [4, 2, 1], "largest_force_eV_per_angstrom": 0.055, "relaxation_settled": true, "thickest_mixed_layer_angstrom": 0.0, "contact_atoms": 92, "contact_atoms_over_3.6_angstrom_from_the_semiconductors": 60, "structure_from_the_learned_potential": {"lattice_angstrom": [[4.156, 5.901, 0.0], [-12.467, 5.901, 0.0], [-3.961, -0.335, 41.286]], "species": ["Ti", "Ti", "Ti", "Ti", "Ti", "Ti", "Pd", "Pd", "Pd", "Pd", "Pd", "Pd", "Pd", "Pd", "Pd", "Pd", "Pd", "Pd", "Pd", "Pd", "Ti", "Ti", "Pd", "Pd", "Ti", "Ti", "Pd", "Ti", "Ti", "Pd", "Pd", "As", "In", "As", "As", "In", "In", "As", "In", "Al", "Al", "As", "As", "Al", "Al", "As", "As", "As", "As", "As", "As", "In", "In", "In", "In", "Al", "Al", "Al", "Al", "As", "As", "As", "As", "As", "As", "As", "As", "In", "In", "In", "In", "Al", "As", "Al", "As", "Al", "As", "Al", "As", "As", "As", "As", "As", "In", "In", "In", "In", "Al", "As", "Al", "As", "Al", "As", "Al", "As", "As", "As", "As", "As", "In", "In", "In", "In", "Al", "As", "Al", "As", "Al", "As", "Al", "As", "As", "As", "As", "As", "In", "In", "In", "In", "Al", "Al", "As", "As", "Al", "Al", "As", "As", "As", "In", "As", "As", "In", "In", "As", "In", "Pd", "Pd", "Ti", "Ti", "Pd", "Ti", "Ti", "Pd", "Pd", "Ti", "Ti", "Pd", "Pd", "Pd", "Pd", "Pd", "Pd", "Pd", "Pd", "Pd", "Pd", "Pd", "Pd", "Pd", "Pd", "Ti", "Ti", "Ti", "Ti", "Ti", "Ti", "Ti", "Ti", "Ti", "Ti", "Ti", "Ti", "Pd", "Pd", "Pd", "Pd", "Pd", "Pd", "Pd", "Pd", "Pd", "Ti", "Ti", "Ti", "Pd", "Pd", "Pd", "Ti", "Ti", "Ti", "Pd", "Pd", "Pd", "Pd", "Pd", "Pd"], "cartesian_positions_angstrom": [[-11.456, 6.637, -18.284], [-4.166, 2.966, -18.318], [-4.51, 8.643, -18.253], [-1.745, 4.659, -18.264], [-6.962, 6.869, -18.223], [2.748, 4.907, -18.23], [-9.254, 8.148, -18.276], [0.408, 6.16, -18.228], [-2.146, 7.249, -18.235], [-6.505, 4.162, -18.181], [-7.042, 9.692, -18.007], [0.643, 3.369, -18.066], [-1.511, 1.76, -18.051], [-4.331, 5.732, -18.017], [-9.026, 5.399, -17.832], [-5.714, 7.719, -16.234], [-3.007, 3.868, -16.215], [-8.433, 11.602, -16.174], [-10.428, 7.337, -15.976], [-1.045, 8.185, -15.953], [1.278, 6.954, -15.92], [-8.329, 8.841, -15.871], [-0.812, 5.452, -15.817], [-3.595, 9.362, -15.819], [-5.63, 4.992, -15.791], [-3.152, 6.651, -15.818], [1.741, 4.333, -15.708], [-0.351, 2.699, -15.736], [-5.956, 10.634, -15.507], [-7.892, 6.29, -15.339], [2.859, 6.588, -13.935], [-8.081, 10.403, -13.71], [-6.252, 8.107, -13.702], [0.034, 4.497, -13.619], [-4.219, 5.034, -13.58], [-10.275, 8.477, -13.599], [-2.357, 3.152, -13.587], [-8.474, 4.622, -13.49], [-2.075, 8.858, -13.554], [-8.285, 11.756, -11.52], [-0.006, 5.842, -11.5], [-2.112, 1.317, -11.536], [-2.017, 7.299, -11.444], [-8.313, 5.835, -11.332], [-4.132, 6.004, -11.334], [-10.371, 7.2, -11.355], [-6.26, 7.224, -11.289], [-8.344, 10.476, -9.394], [-0.005, 4.55, -9.389], [-4.102, 4.55, -9.35], [-8.285, 4.511, -9.283], [-2.047, 2.926, -9.379], [-10.402, 8.86, -9.324], [-2.023, 8.86, -9.326], [-6.259, 8.912, -9.286], [-0.005, 5.886, -7.275], [-8.317, 11.804, -7.275], [-4.141, 5.901, -7.26], [-8.305, 5.907, -7.243], [-2.084, 1.336, -7.297], [-6.228, 7.243, -7.273], [-10.389, 7.243, -7.272], [-2.065, 7.242, -7.275], [-8.311, 4.554, -5.194], [-4.156, 4.554, -5.194], [-8.311, 10.455, -5.194], [0.0, 4.554, -5.194], [-6.233, 8.852, -5.194], [-6.233, 2.951, -5.194], [2.078, 2.951, -5.194], [-2.078, 2.951, -5.194], [-8.311, 5.901, -3.117], [-6.233, 7.249, -3.117], [-4.156, 5.901, -3.117], [-2.078, 7.249, -3.117], [4.156, 5.901, -3.117], [-10.389, 7.249, -3.117], [0.0, 5.901, -3.117], [-2.078, 1.348, -3.117], [-8.311, 4.554, -1.039], [-4.156, 4.554, -1.039], [-8.311, 10.455, -1.039], [0.0, 4.554, -1.039], [-6.233, 8.852, -1.039], [-6.233, 2.951, -1.039], [2.078, 2.951, -1.039], [-2.078, 2.951, -1.039], [-8.311, 5.901, 1.039], [-6.233, 7.249, 1.039], [-4.156, 5.901, 1.039], [-2.078, 7.249, 1.039], [4.156, 5.901, 1.039], [-10.389, 7.249, 1.039], [0.0, 5.901, 1.039], [-2.078, 1.348, 1.039], [-8.311, 4.554, 3.117], [-4.156, 4.554, 3.117], [-8.311, 10.455, 3.117], [0.0, 4.554, 3.117], [-6.233, 8.852, 3.117], [-6.233, 2.951, 3.117], [2.078, 2.951, 3.117], [-2.078, 2.951, 3.117], [-8.311, 5.901, 5.194], [-6.233, 7.249, 5.194], [-4.156, 5.901, 5.194], [-2.078, 7.249, 5.194], [4.156, 5.901, 5.194], [-10.389, 7.249, 5.194], [0.0, 5.901, 5.194], [-2.078, 1.348, 5.194], [-4.142, 4.506, 7.224], [0.04, 4.55, 7.282], [-8.322, 10.464, 7.308], [-8.355, 4.577, 7.31], [-2.118, 8.91, 7.212], [-2.034, 2.956, 7.25], [-6.259, 8.865, 7.247], [-10.363, 8.832, 7.286], [0.007, 6.002, 9.267], [-4.176, 5.835, 9.265], [-2.123, 7.221, 9.216], [-6.235, 7.202, 9.277], [-8.323, 11.755, 9.418], [-8.305, 5.86, 9.43], [-2.032, 1.398, 9.372], [-10.432, 7.233, 9.452], [-4.338, 4.614, 11.415], [-2.086, 2.949, 11.486], [-0.077, 5.049, 11.526], [-8.281, 10.428, 11.548], [1.802, 3.184, 11.512], [-6.145, 8.497, 11.512], [-8.116, 4.517, 11.621], [-2.126, 8.134, 11.615], [-9.637, 6.613, 11.87], [-3.763, 6.282, 13.265], [-5.993, 4.734, 13.417], [-8.678, 8.581, 13.664], [-6.592, 10.231, 13.642], [-1.509, 4.975, 13.72], [0.972, 6.626, 13.744], [3.309, 5.434, 13.763], [-3.632, 3.446, 13.734], [-4.196, 8.844, 13.79], [-11.229, 6.942, 13.842], [-1.086, 2.271, 13.897], [-6.296, 7.34, 13.892], [-8.47, 5.722, 14.106], [1.102, 3.868, 14.166], [-1.614, 7.738, 14.153], [-4.895, 5.369, 15.747], [-0.285, 5.814, 15.941], [-9.928, 7.778, 15.965], [-7.134, 3.868, 15.94], [-7.696, 9.277, 15.996], [-2.396, 4.154, 16.104], [-12.098, 6.186, 16.169], [-2.202, 1.353, 16.176], [-5.141, 8.159, 16.202], [-9.727, 4.887, 16.16], [2.421, 4.611, 16.201], [-2.834, 6.819, 16.136], [-4.526, 2.665, 16.185], [-7.28, 6.588, 16.207], [-0.027, 2.926, 16.26], [-3.908, 8.554, 18.453], [-10.857, 6.573, 18.497], [-1.216, 4.604, 18.459], [-5.735, 4.343, 18.372], [-8.503, 8.271, 18.43], [1.177, 6.238, 18.482], [-8.232, 5.341, 18.412], [1.476, 3.371, 18.479], [-1.325, 7.285, 18.418], [-6.3, 9.715, 18.43], [-0.753, 1.831, 18.493], [-3.566, 5.754, 18.359], [-6.062, 6.939, 18.477], [3.643, 4.968, 18.504], [-3.297, 2.979, 18.471], [-9.69, 4.886, 20.766], [0.019, 2.958, 20.759], [-2.775, 6.832, 20.719], [-7.199, 3.878, 20.745], [-9.969, 7.808, 20.815], [-0.293, 5.827, 20.772], [-7.357, 6.578, 20.747], [2.405, 4.604, 20.85], [-4.592, 2.638, 20.764], [-4.988, 5.398, 20.708], [-7.743, 9.338, 20.746], [-2.232, 1.472, 20.748], [-5.226, 8.181, 20.746], [0.309, 0.294, 20.832], [-2.476, 4.227, 20.791]]}, "structure_relaxed_in_r2scan": {"lattice_angstrom": [[4.156, 5.901, 0.0], [-12.467, 5.901, 0.0], [-3.986, -0.302, 41.277]], "species": ["Ti", "Ti", "Ti", "Ti", "Ti", "Ti", "Pd", "Pd", "Pd", "Pd", "Pd", "Pd", "Pd", "Pd", "Pd", "Pd", "Pd", "Pd", "Pd", "Pd", "Ti", "Ti", "Pd", "Pd", "Ti", "Ti", "Pd", "Ti", "Ti", "Pd", "Pd", "As", "In", "As", "As", "In", "In", "As", "In", "Al", "Al", "As", "As", "Al", "Al", "As", "As", "As", "As", "As", "As", "In", "In", "In", "In", "Al", "Al", "Al", "Al", "As", "As", "As", "As", "As", "As", "As", "As", "In", "In", "In", "In", "Al", "As", "Al", "As", "Al", "As", "Al", "As", "As", "As", "As", "As", "In", "In", "In", "In", "Al", "As", "Al", "As", "Al", "As", "Al", "As", "As", "As", "As", "As", "In", "In", "In", "In", "Al", "As", "Al", "As", "Al", "As", "Al", "As", "As", "As", "As", "As", "In", "In", "In", "In", "Al", "Al", "As", "As", "Al", "Al", "As", "As", "As", "In", "As", "As", "In", "In", "As", "In", "Pd", "Pd", "Ti", "Ti", "Pd", "Ti", "Ti", "Pd", "Pd", "Ti", "Ti", "Pd", "Pd", "Pd", "Pd", "Pd", "Pd", "Pd", "Pd", "Pd", "Pd", "Pd", "Pd", "Pd", "Pd", "Ti", "Ti", "Ti", "Ti", "Ti", "Ti", "Ti", "Ti", "Ti", "Ti", "Ti", "Ti", "Pd", "Pd", "Pd", "Pd", "Pd", "Pd", "Pd", "Pd", "Pd", "Ti", "Ti", "Ti", "Pd", "Pd", "Pd", "Ti", "Ti", "Ti", "Pd", "Pd", "Pd", "Pd", "Pd", "Pd"], "cartesian_positions_angstrom": [[-11.424, 6.619, -18.28], [-4.158, 2.95, -18.275], [-4.498, 8.634, -18.224], [-1.731, 4.638, -18.224], [-6.97, 6.854, -18.193], [2.764, 4.9, -18.25], [-9.246, 8.16, -18.25], [0.423, 6.141, -18.227], [-2.136, 7.226, -18.209], [-6.496, 4.169, -18.175], [-7.017, 9.655, -18.019], [0.635, 3.328, -18.157], [-1.497, 1.722, -18.081], [-4.317, 5.698, -18.036], [-9.028, 5.367, -17.843], [-5.726, 7.729, -16.21], [-3.051, 3.912, -16.161], [-8.438, 11.621, -16.193], [-10.434, 7.341, -15.962], [-1.054, 8.194, -15.95], [1.278, 6.988, -15.925], [-8.338, 8.87, -15.868], [-0.833, 5.473, -15.83], [-3.591, 9.363, -15.803], [-5.645, 5.012, -15.795], [-3.163, 6.667, -15.812], [1.709, 4.349, -15.839], [-0.361, 2.693, -15.798], [-5.981, 10.646, -15.512], [-7.91, 6.289, -15.348], [2.862, 6.592, -13.941], [-8.095, 10.406, -13.689], [-6.309, 8.084, -13.701], [0.056, 4.527, -13.605], [-4.19, 4.984, -13.575], [-10.311, 8.55, -13.606], [-2.292, 3.142, -13.578], [-8.491, 4.596, -13.483], [-2.07, 8.851, -13.55], [-8.29, 11.757, -11.533], [-0.009, 5.847, -11.5], [-2.106, 1.3, -11.495], [-2.021, 7.303, -11.425], [-8.333, 5.849, -11.365], [-4.13, 6.002, -11.348], [-10.392, 7.216, -11.372], [-6.263, 7.206, -11.279], [-8.344, 10.479, -9.385], [-0.005, 4.559, -9.374], [-4.104, 4.556, -9.344], [-8.3, 4.526, -9.292], [-2.044, 2.926, -9.386], [-10.406, 8.86, -9.343], [-2.035, 8.872, -9.334], [-6.266, 8.91, -9.303], [-0.006, 5.893, -7.282], [-8.321, 11.805, -7.285], [-4.141, 5.905, -7.27], [-8.31, 5.909, -7.257], [-2.085, 1.346, -7.285], [-6.23, 7.25, -7.269], [-10.393, 7.251, -7.27], [-2.066, 7.256, -7.269], [-8.311, 4.554, -5.194], [-4.156, 4.554, -5.194], [-8.311, 10.455, -5.194], [0.0, 4.554, -5.194], [-6.233, 8.852, -5.194], [-6.233, 2.951, -5.194], [2.078, 2.951, -5.194], [-2.078, 2.951, -5.194], [-8.311, 5.901, -3.117], [-6.233, 7.249, -3.117], [-4.156, 5.901, -3.117], [-2.078, 7.249, -3.117], [4.156, 5.901, -3.117], [-10.389, 7.249, -3.117], [0.0, 5.901, -3.117], [-2.078, 1.348, -3.117], [-8.311, 4.554, -1.039], [-4.156, 4.554, -1.039], [-8.311, 10.455, -1.039], [0.0, 4.554, -1.039], [-6.233, 8.852, -1.039], [-6.233, 2.951, -1.039], [2.078, 2.951, -1.039], [-2.078, 2.951, -1.039], [-8.311, 5.901, 1.039], [-6.233, 7.249, 1.039], [-4.156, 5.901, 1.039], [-2.078, 7.249, 1.039], [4.156, 5.901, 1.039], [-10.389, 7.249, 1.039], [0.0, 5.901, 1.039], [-2.078, 1.348, 1.039], [-8.311, 4.554, 3.117], [-4.156, 4.554, 3.117], [-8.311, 10.455, 3.117], [0.0, 4.554, 3.117], [-6.233, 8.852, 3.117], [-6.233, 2.951, 3.117], [2.078, 2.951, 3.117], [-2.078, 2.951, 3.117], [-8.311, 5.901, 5.194], [-6.233, 7.249, 5.194], [-4.156, 5.901, 5.194], [-2.078, 7.249, 5.194], [4.156, 5.901, 5.194], [-10.389, 7.249, 5.194], [0.0, 5.901, 5.194], [-2.078, 1.348, 5.194], [-4.152, 4.52, 7.226], [0.042, 4.55, 7.266], [-8.321, 10.469, 7.293], [-8.353, 4.578, 7.292], [-2.12, 8.91, 7.228], [-2.043, 2.966, 7.259], [-6.261, 8.864, 7.263], [-10.357, 8.828, 7.305], [0.008, 6.0, 9.266], [-4.196, 5.852, 9.295], [-2.125, 7.209, 9.205], [-6.256, 7.217, 9.29], [-8.322, 11.754, 9.423], [-8.308, 5.852, 9.439], [-2.034, 1.395, 9.347], [-10.421, 7.214, 9.422], [-4.348, 4.577, 11.397], [-2.096, 2.93, 11.48], [-0.068, 4.99, 11.489], [-8.27, 10.455, 11.545], [1.848, 3.176, 11.52], [-6.191, 8.551, 11.521], [-8.139, 4.505, 11.592], [-2.168, 8.127, 11.612], [-9.611, 6.635, 11.888], [-3.768, 6.272, 13.264], [-6.002, 4.755, 13.434], [-8.683, 8.573, 13.728], [-6.611, 10.236, 13.764], [-1.513, 4.978, 13.722], [0.98, 6.621, 13.728], [3.307, 5.435, 13.812], [-3.62, 3.444, 13.743], [-4.196, 8.862, 13.786], [-11.212, 6.956, 13.846], [-1.074, 2.268, 13.876], [-6.29, 7.337, 13.877], [-8.452, 5.716, 14.118], [1.078, 3.897, 14.143], [-1.61, 7.728, 14.127], [-4.909, 5.365, 15.754], [-0.301, 5.837, 15.95], [-9.94, 7.789, 16.003], [-7.122, 3.855, 15.96], [-7.711, 9.259, 16.086], [-2.378, 4.16, 16.116], [-12.074, 6.171, 16.188], [-2.186, 1.328, 16.134], [-5.123, 8.152, 16.182], [-9.713, 4.881, 16.168], [2.424, 4.594, 16.193], [-2.841, 6.806, 16.107], [-4.515, 2.675, 16.157], [-7.259, 6.587, 16.195], [-0.027, 2.912, 16.221], [-3.942, 8.556, 18.447], [-10.899, 6.586, 18.508], [-1.231, 4.623, 18.449], [-5.749, 4.392, 18.357], [-8.528, 8.293, 18.447], [1.168, 6.292, 18.449], [-8.244, 5.357, 18.437], [1.447, 3.395, 18.507], [-1.349, 7.306, 18.422], [-6.305, 9.738, 18.445], [-0.768, 1.862, 18.466], [-3.583, 5.784, 18.344], [-6.088, 6.963, 18.48], [3.614, 4.978, 18.508], [-3.323, 2.993, 18.455], [-9.686, 4.854, 20.776], [0.009, 2.914, 20.76], [-2.768, 6.797, 20.718], [-7.185, 3.858, 20.726], [-9.974, 7.794, 20.802], [-0.29, 5.826, 20.731], [-7.322, 6.564, 20.766], [2.421, 4.58, 20.842], [-4.565, 2.627, 20.75], [-4.979, 5.36, 20.706], [-7.74, 9.309, 20.758], [-2.215, 1.429, 20.729], [-5.192, 8.157, 20.759], [0.322, 0.269, 20.846], [-2.453, 4.218, 20.754]]}}], "notes_on_the_results": {"notes": ["the search could add or remove atoms at the chemical potentials given, as if from a reservoir, and the interface energy includes what that gained; had the two crystals been their only source, with pure elements left over or the alloy's proportions shifted, the same cells would give 0.79 J/m², or less if those elements reacted in turn"]}, "run_times": ["structure search with the learned potential PET-MAD, 2 runs (183 to 196 atoms): 828 to 1,158 s each on 16 vCPUs (AMD EPYC).", "r²SCAN relaxation in our DFT code (183 atoms): 313 s on 16 vCPUs (AMD EPYC).", "r²SCAN single point in our DFT code (183 atoms): 375 s on 60 vCPUs (AMD EPYC).", "r²SCAN relaxation in our DFT code (196 atoms): 157 s on 60 vCPUs (AMD EPYC).", "r²SCAN single point in our DFT code (196 atoms): 133 s on 60 vCPUs (AMD EPYC)."]}